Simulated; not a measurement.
{"formula": "Zr2Fe3Ni", "space_group": "R-3m", "property": "relaxed structure and formation energy", "method": {"name": "r²SCAN", "program": "dft", "known_error": "On magnetic metals in our tests, it missed measured formation enthalpies by 0.08 eV per atom and volumes by 2% on average. Its competing phases and elements may have used any of our builds. Put on one zero, their energies agreed within 0.13 meV per atom in nine of ten, but about one magnetic run in fifty ended in another state."}, "notes": ["A learned potential took the relaxation's first steps, and DFT finished it. No distortion of lower symmetry was looked for, except any that an order of spins or orbitals brings, so the crystal may be unstable against one.", "The hull is built from a list of measured and predicted phases of these elements, in the same method. Most of those were relaxed by a learned potential and then loosely by DFT, which in a few left the potential's cell as it was.", "In our tests the cohesive energies of 22 transition metals missed by 0.4 eV per atom on average, and a compound carries its elements' errors in proportion.", "The states at the Fermi level are averaged over about 0.1 eV.", "The formation energy is relative to ω-Zr (lower in r²SCAN than its usual form), ferromagnetic bcc Fe and ferromagnetic fcc Ni.", "Our list of phases has no other structure of this formula, so none was compared.", "r²SCAN puts the magnetic metals Cr, Fe and Co too low in energy beside many of their compounds, so one that has been made can seem unstable, most of all where that element is among its competing phases. In our tests, the formation energies of CoSb, Co₂P, Zr₂Co, HfCo₂, FeGe, FeSi and Cr₃Si lay about 0.1 to 0.2 eV per atom above measured ones, but those of Pt's alloys with Cr or Fe (CrPt₃, FePt, FePt₃ and Fe₃Pt) lay about as far below.", "r²SCAN can give a metal moments that are too large, or that the real one lacks, and can choose the wrong order."], "structure": {"cell": {"a": 4.932, "c": 12.396}, "sites": [["Zr", "6c", 0, 0, 0.3756], ["Fe", "9d", 0.5, 0, 0.5], ["Ni", "3a", 0, 0, 0]], "relaxed_in": "r²SCAN", "before_relaxation": {"source": "a calculated one from the Alexandria database", "space_group": "R-3m", "cell": {"a": 4.896, "c": 12.429}, "sites": [["Zr", "6c", 0, 0, 0.3774], ["Fe", "9d", 0.5, 0, 0.5], ["Ni", "3a", 0, 0, 0]]}}, "values": {"formation_energy_eV_per_atom": -0.211, "energy_above_hull_meV_per_atom": 50, "cohesive_energy_eV_per_atom": 5.22, "band_gap_eV": 0.0, "states_at_fermi_level_per_eV_per_atom": 0.65, "unenhanced_sommerfeld_coefficient_mJ_per_K2_per_mol_of_atoms": 1.54, "density_g_per_cm3": 7.8, "volume_Å3_per_atom": 14.51, "magnetic_order": "antiferromagnetic", "kind_of_order_is_decided_in_this_method": true, "net_moment_μB_per_formula_unit": 0.0, "dimensions_of_bonding": 3, "is_polar": false, "nearest_neighbours_Å": {"Fe–Fe": 2.47, "Fe–Ni": 2.51, "Zr–Ni": 2.9}, "neighbours": {"Zr": "3 Ni at 2.90 Å, 9 Fe (6 at 2.91 and 3 at 2.96 Å) and 4 Zr (3 at 3.03 and 1 at 3.08 Å)", "Fe": "4 Fe at 2.47 Å, 2 Ni at 2.51 Å and 6 Zr (4 at 2.91 and 2 at 2.96 Å) [icosahedron]", "Ni": "6 Fe at 2.51 Å and 6 Zr at 2.90 Å [icosahedron]"}, "lowest_mixture_of_other_formulas": [{"formula": "ZrFe2", "space_group": "Fd-3m", "share_of_atoms": 0.75, "formation_energy_eV_per_atom": -0.199, "structure_is_from": "the Materials Project"}, {"formula": "ZrNi3", "space_group": "P6_3/mmc", "share_of_atoms": 0.167, "formation_energy_eV_per_atom": -0.441, "structure_is_from": "the Materials Project"}, {"formula": "ZrNi", "space_group": "Cmcm", "share_of_atoms": 0.083, "formation_energy_eV_per_atom": -0.456, "structure_is_from": "the Materials Project"}], "energy_above_that_mixture_meV_per_atom": 50}, "run_times": {"relaxation_and_ground_state": ["The learned potential PET-OMat, first guess at the structure, which DFT may not use (6 atoms): 10 s on 4 vCPUs (AMD EPYC).", "r²SCAN single point (6 atoms, 5×5×5 k-mesh, spin-polarised): 13 s on 4 vCPUs (Intel Xeon).", "r²SCAN relaxation, 3 runs (spin-polarised): from 12 s (6 atoms, 448 k-points, 6 steps) to 55 s (12 atoms, 256 k-points, 5 steps) on 16 vCPUs (Intel Xeon), summing to 84 s.", "r²SCAN single point, 9 runs: from 6 s (6 atoms, 7×7×7 k-mesh, light settings) to 27 s (6 atoms, 7×7×7 k-mesh, spin-polarised, light settings) on 4 vCPUs (Intel Xeon), summing to 2.1 min.", "r²SCAN single point, 5 runs (12 atoms, spin-polarised): from 18 s (500 k-points) to 35 s (196 k-points, light settings) on 16 vCPUs (Intel Xeon), summing to 2.3 min.", "r²SCAN single point with band energies (12 atoms, 500 k-points, bands at 150 k-points, spin-polarised): 25 s on 16 vCPUs (Intel Xeon).", "Together these used 75 vCPU-minutes."]}}